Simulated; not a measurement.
{"formula": "Ti5Se4", "space_group": "I4/m", "property": "relaxed structure and formation energy", "method": {"name": "r²SCAN", "program": "dft", "known_error": "On compounds other than oxides and halides in our tests, it missed measured formation enthalpies by 0.06 eV per atom and volumes by 1.6% on average. Its competing phases and elements may have used any of our builds. Put on one zero, their energies agreed within 0.13 meV per atom in nine of ten, but about one magnetic run in fifty ended in another state."}, "notes": ["A learned potential took the relaxation's first steps, and DFT finished it. No distortion of lower symmetry was looked for, except any that an order of spins or orbitals brings, so the crystal may be unstable against one.", "The hull is built from a list of measured and predicted phases of these elements, in the same method. Most of those were relaxed by a learned potential and then loosely by DFT, which in a few left the potential's cell as it was.", "In our tests the cohesive energies of 22 transition metals missed by 0.4 eV per atom on average, and a compound carries its elements' errors in proportion.", "The states at the Fermi level are averaged over about 0.1 eV.", "A label such as Ti1 counts that element's sites, in the structure's order.", "The formation energy is relative to ω-Ti (lower in r²SCAN than its usual form) and trigonal Se.", "Our list of phases has no other structure of this formula, so none was compared."], "caution": "Some of these results are doubtful; see the notes after them.", "structure": {"cell": {"a": 9.73, "c": 3.509}, "sites": [["Ti", "2a", 0, 0, 0], ["Ti", "8h", 0.3064, 0.3761, 0], ["Se", "8h", 0.0607, 0.2702, 0]], "relaxed_in": "r²SCAN", "before_relaxation": {"source": "a calculated one from the Materials Project", "space_group": "I4/m", "cell": {"a": 9.69, "c": 3.501}, "sites": [["Ti", "2a", 0, 0, 0], ["Ti", "8h", 0.3064, 0.3722, 0], ["Se", "8h", 0.0582, 0.2715, 0]]}}, "values": {"formation_energy_eV_per_atom": -1.179, "energy_above_hull_meV_per_atom": 0, "cohesive_energy_eV_per_atom": 4.9, "band_gap_eV": 0.0, "states_at_fermi_level_per_eV_per_atom": 0.48, "unenhanced_sommerfeld_coefficient_mJ_per_K2_per_mol_of_atoms": 1.13, "density_g_per_cm3": 5.55, "volume_Å3_per_atom": 18.46, "magnetic_order": "antiferromagnetic", "kind_of_order_is_decided_in_this_method": false, "net_moment_μB_per_formula_unit": 0.0, "dimensions_of_bonding": 3, "is_polar": false, "nearest_neighbours_Å": {"Ti–Se": 2.6}, "neighbours": {"Ti1": "4 Se at 2.69 Å and 8 Ti at 2.84 Å", "Ti2": "5 Se (3 at 2.60 and 2 at 2.62 Å) and 6 Ti (2 at 2.84, 2 at 3.16 and 2 at 3.21 Å)", "Se": "6 Ti (3 at 2.60, 2 at 2.62 and 1 at 2.69 Å)"}, "lowest_mixture_of_other_formulas": [{"formula": "TiSe", "space_group": "P-6m2", "share_of_atoms": 0.667, "formation_energy_eV_per_atom": -1.281, "structure_is_by_analogy": true}, {"formula": "Ti2Se", "space_group": "Pnnm", "share_of_atoms": 0.333, "formation_energy_eV_per_atom": -0.927, "structure_is_from": "the Materials Project"}], "energy_above_that_mixture_meV_per_atom": -16}, "notes_on_the_results": {"notes": ["Through its 4 Se, Ti1 shares edges with 8 Ti, and corners with 4 Ti (Ti–Se–Ti 126°). Through its 5 Se, Ti2 shares edges with 8 Ti, and corners with 9 Ti (Ti–Se–Ti 126 to 138°).", "The relaxed crystal is itself among the listed phases, one from the Materials Project, and the Materials Project or the COD lists a sample in its space group.", "The magnetic order is undecided, since the lowest states are too close to rank with confidence. Only some starts reach its moments, and DFT often gives such a metal moments that the real one lacks, so this one's may not be real.", "In its magnetic order, a distortion strains the crystal by up to 1.4% and shifts atoms by up to 0.05 Å, which is averaged out in the structure that is given. Before that averaging, half of Ti2 has 5 Se (3 at 2.59, 1 at 2.62 and 1 at 2.63 Å) and half has 5 Se (1 at 2.61 and 4 at 2.62 Å)."]}, "run_times": {"relaxation_and_ground_state": ["r²SCAN single point, 10 runs (9 atoms): from 8 s (192 k-points, light settings) to 92 s (192 k-points, spin-polarised, light settings) on 4 vCPUs (AMD EPYC), summing to 4.2 min.", "r²SCAN single point, 8 runs (spin-polarised): from 10 s (18 atoms, 96 k-points, light settings) to 87 s (18 atoms, 324 k-points) on 16 vCPUs (AMD EPYC), summing to 3.8 min.", "r²SCAN relaxation, 4 runs: from 10 s (9 atoms, 324 k-points, 6 steps) to 1.8 min (18 atoms, 140 k-points, spin-polarised, 8 steps) on 16 vCPUs (AMD EPYC), summing to 2.5 min.", "r²SCAN single point with band energies (18 atoms, 324 k-points, bands at 370 k-points, spin-polarised): 2.4 min on 16 vCPUs (AMD EPYC).", "Together these used 2.6 vCPU-hours."]}}